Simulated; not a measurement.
{"formula": "ZrAl8C7", "space_group": "R-3m", "property": "Seebeck coefficient against doping and temperature", "of": {"carriers": "electrons"}, "method": {"name": "Boltzmann equation at a constant relaxation time, on r²SCAN's bands with spin–orbit coupling", "program": "The DFT code and BoltzTraP2 26.3.1", "known_error": "In our tests on six undoped semimetals at 300 K, it had the wrong sign in four, and missed the measured coefficients by 9 to 177 μV/K. In our tests on 18 doped crystals with gaps under 1 eV in r²SCAN, it missed 76 measured coefficients by 24 μV/K in the median, and nine in ten by under 100. Our checks add no k-points between the lines that a note describes, so a value can occasionally be off by several times what they show, above all where many bands cross near an edge, as in a supercell."}, "notes": ["Each mass is that of one parabolic band with as many electrons and the same conductivity or Seebeck coefficient. Those are of the electrons alone, and count the undoped crystal's own among them.", "While one sign of carrier conducts, the coefficient depends on how the relaxation time changes with energy, and not on its length. The second set of values has scattering in proportion to the density of states, which in doped crystals missed measurements by more, nearly always falling short, and sometimes had the wrong sign. Among undoped semimetals it had the measured sign in CoSi, NbP, NbAs and TaAs, but on r²SCAN's bands not in Fe₂VAl.", "Doping only moves the Fermi level in the static crystal's bands, which is crude at 10²¹ per cm³. Phonon drag and polarons are left out, and whether the crystal can be so doped or so heated isn't calculated."], "caution": "Some of these results are doubtful; see the notes after them.", "structure": {"cell": {"a": 3.343, "c": 57.824}, "sites": [["Zr", "3a", 0, 0, 0], ["Al", "6c", 0, 0, 0.1839], ["Al", "6c", 0, 0, 0.2544], ["Al", "6c", 0, 0, 0.3733], ["Al", "6c", 0, 0, 0.4438], ["C", "3b", 0, 0, 0.5], ["C", "6c", 0, 0, 0.217], ["C", "6c", 0, 0, 0.3095], ["C", "6c", 0, 0, 0.4066]], "relaxed_in": "r²SCAN", "starting_structure": "a calculated one from the Materials Cloud three-dimensional crystals database, as copied in the data set Massive Atomic Diversity"}, "values": {"net_doping_per_cm3": [1e+18, 1e+19, 1e+20, 1e+21], "seebeck_coefficient_microvolt_per_K": {"300 K": [-72, -74, -86, -21], "600 K": [-67, -69, -79, -41], "900 K": [-61, -62, -70, -58]}, "seebeck_coefficient_with_scattering_by_density_of_states_microvolt_per_K": {"300 K": [-123, -122, -103, -16], "600 K": [-119, -119, -111, -33], "900 K": [-114, -114, -109, -49]}, "seebeck_coefficient_by_axis_microvolt_per_K": {"a": {"300 K": [-78, -80, -90, -21], "600 K": [-72, -73, -83, -41], "900 K": [-65, -66, -74, -59]}, "c": {"300 K": [65, 64, 52, 13], "600 K": [121, 120, 114, 32], "900 K": [188, 187, 184, 85]}}, "conductivity_over_relaxation_time_1e18_per_ohm_m_s": {"300 K": [7.1, 7.3, 9.5, 50], "600 K": [14, 14, 16, 50], "900 K": [21, 21, 22, 50]}, "conductivity_over_relaxation_time_by_axis_1e18_per_ohm_m_s": {"a": {"300 K": [10, 10, 14, 75], "600 K": [20, 20, 23, 75], "900 K": [30, 30, 32, 74]}, "c": {"300 K": [0.84, 0.83, 0.71, 0.32], "600 K": [0.95, 0.93, 0.82, 0.33], "900 K": [1.2, 1.2, 1.0, 0.37]}}, "undoped_seebeck_coefficient_microvolt_per_K": {"300 K": -72, "600 K": -67, "900 K": -60}, "undoped_seebeck_coefficient_with_scattering_by_density_of_states_microvolt_per_K": {"300 K": -123, "600 K": -119, "900 K": -114}, "undoped_seebeck_coefficient_by_axis_microvolt_per_K": {"a": {"300 K": -77, "600 K": -72, "900 K": -65}, "c": {"300 K": 65, "600 K": 121, "900 K": 188}}, "undoped_conductivity_over_relaxation_time_1e18_per_ohm_m_s": {"300 K": 7.1, "600 K": 14, "900 K": 20}, "undoped_conductivity_over_relaxation_time_by_axis_1e18_per_ohm_m_s": {"a": {"300 K": 10, "600 K": 20, "900 K": 30}, "c": {"300 K": 0.84, "600 K": 0.95, "900 K": 1.2}}, "undoped_carriers_of_each_sign_per_cm3": {"300 K": 8.9e+19, "600 K": 1.9e+20, "900 K": 2.9e+20}, "fermi_level_above_the_conduction_band_bottom_eV": {"300 K": [0.04, 0.04, 0.07, 0.34], "600 K": [0.07, 0.07, 0.09, 0.33], "900 K": [0.09, 0.09, 0.11, 0.33]}, "conductivity_mass_in_electron_masses": {"300 K": [0.44, 0.44, 0.45, 0.56], "600 K": [0.47, 0.47, 0.48, 0.57], "900 K": [0.51, 0.51, 0.51, 0.58]}, "seebeck_mass_in_electron_masses": {"300 K": [1.2, 1.2, 1.1, 0.68], "600 K": [0.99, 0.99, 0.97, 0.69], "900 K": [0.88, 0.88, 0.86, 0.7]}, "highest_power_factor_over_relaxation_time_1e10_W_per_m_K2_s": {"300 K": 8.0, "600 K": 15, "900 K": 20}, "doping_at_that_power_factor_per_cm3": {"300 K": 2e+20, "600 K": 4e+20, "900 K": 6e+20}, "seebeck_coefficient_at_that_power_factor_microvolt_per_K": {"300 K": -79, "600 K": -78, "900 K": -75}, "overlap_of_these_bands_eV": 0.04}, "ground_state": {"method": "r²SCAN", "program": "dft", "energy_above_hull_meV_per_atom": 11, "magnetic_order": "none"}, "notes_on_the_results": {"notes": ["The undoped crystal's own electrons and holes change the coefficient by 10 μV/K or more up to 10²⁰ per cm³ at 300 K, up to 10²⁰ at 600 K and up to 10²⁰ at 900 K, and the second set's often at heavier doping and lower temperature too. Those values hang on the overlap, and on giving electrons and holes the same relaxation time. r²SCAN can close a real gap. HSE06 gives these bands a gap of 0.30 eV.", "The bands have an overlap of 0.04 eV, against a gap or overlap of under 0.05 eV without spin–orbit coupling. A narrow gap or an overlap can change much with the method, and these results with it.", "The sums count the calculated bands' states within 1.2 eV of the band edges, with BoltzTraP2's limit on the Fermi function's argument (fd._FD_XMAX) set to 60. For the second set, our script finds the mean squared velocity at each energy in bins of 0.005 meV, on up to eight randomly shifted k-meshes.", "BoltzTraP2 interpolated the bands from 1,506 k-points that symmetry leaves distinct, and misses further points near the edges by about 1 meV. The crystal's lattice planes lie up to 19.3 Å apart, so each k-point near a band edge was put on a line of 16 across the zone, at right angles to those planes. As a check, the sums were repeated with lines of half as many, and with a Fourier series that is smoother from one line to the next, and on a coarser mesh of the interpolated bands, each time with other random shifts. That changes the given tables of Seebeck coefficients and conductivities by 2% or less, with a coefficient's size taken as at least 86 μV/K and at most 500.", "If the real crystal has a gap, even HSE06 may leave it too narrow or closed, since the structure was relaxed without one, which can move the bonds that set it.", "The undoped values hang on the overlap, and the coefficient above all on the assumption that electrons and holes have the same relaxation time.", "The values without an axis are for grains of all orientations side by side. It can conduct under 5% as well along c as it does at best, so the coefficient there is of little use, and a few carriers of the other sign can set it.", "The highest power factor is sought among the dopings of 10¹⁷ to 10²¹ per cm³ that give the coefficient the carriers' own sign, and leave the Fermi level within 0.5 eV of the overlap. At 300, 600 and 900 K its coefficient is under 100 μV/K in size, so the carriers' own conduction of heat would leave a poor thermoelectric.", "The remaining notes are on the crystal's structure and ground state.", "The ground state's bands, in r²SCAN, touch or overlap only slightly, and that functional can close a real gap."]}, "run_times": {"this_property": ["r²SCAN+SOC single point with band energies, 8 runs (16 atoms, 361 k-points): from 49 s (bands at 123 k-points) to 5.1 min (bands at 246 k-points) on 16 vCPUs, summing to 19 min.", "BoltzTraP2, band interpolation and Boltzmann transport, 4 runs (16 atoms, 13 bands): from 29 s (766 irreducible k-points) to 2.1 min (1,506 irreducible k-points) on 4 vCPUs (Intel Xeon), summing to 5.5 min.", "Together these used 5.5 vCPU-hours."]}}